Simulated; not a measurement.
{"material": "amorphous P₁₂Ge₁₁As₉Se₆₈", "family": "selector and phase-change alloys", "design": {"base": "Se", "second": "As", "second_percent": 9, "third": "Ge", "third_percent": 11, "fourth": "P", "fourth_percent": 12}, "nominal_atomic_percent": {"As": 9.0, "Ge": 11.0, "P": 12.0, "Se": 68.0}, "method": "One cell of this glass, which learned potentials quenched from the melt and DFT then relaxed. One cell's values scatter about the glass's. The melts were cooled under a load, which was chosen to bring six trial glasses near their measured densities. So fast a quench leaves more disorder than a real glass has, and the composition may really crystallise or unmix. VASP then calculated the cells in r²SCAN+rVV10 at one k-point, without spin. A cell counts as relaxed if no force is over 0.15 eV/Å. A learned potential proposes how the ions follow a strain or a field, and directions in which it slides are pinned. That can leave one cell's modulus a fifth too high. The moduli are Voigt's averages, an upper bound. Neighbours are counted within 0.4 Å of the sum of their covalent radii but not across four-membered rings, and their means are over the atoms. The mean bond length averages each kind of bond's median. The formation energy is from the elements' crystals and molecules, whose runs had their own cutoff and k-meshes, with no correction. The electrons' responses are plain r²SCAN's. The spectrum is of independent electrons on a finer mesh, with the empty bands raised by HSE06's shift. Tauc's line is fitted where α is 100,000 to 400,000 per cm. The index is at 1550 nm, from that spectrum alone. The index leaves out the defects' absorption, below the Tauc gap or under 0.25 eV in r²SCAN. A nearly gapless cell's index can be a fifth from the others'.", "check_against_measurements": {"summary": "Against measurements on chalcogenide films and glasses, this method's mean error, and its root-mean-square error in a change, were: density 3% low and 4% (32 cases, and 1 with no value); Young's modulus 14% low and 20% (32 cases); index 7% high and 11% (18 cases); dielectric constant κ 4% high and 24% (8 cases, and 2 with no value); Tauc gap 22% low and 29% (27 cases). Over amorphous materials of all sorts, they were 1% high and 2% for 50 bond lengths, and 1% high and 13% for 53 coordination numbers. Between like materials the Tauc gap did no better than predicting no change. There were too few cases to judge dielectric constant κ. No formation energy or thermal conductivity was compared.", "properties": {"density": {"bar": "met", "least_change_taken_as_resolved": "10%"}, "Young's modulus": {"bar": "missed, with an error in a change of 20%, against a bar of 13% and 44% for predicting no change", "least_change_taken_as_resolved": "22%"}, "refractive index": {"bar": "missed, with an error in a change of 11%, against a bar of 3.5% and 22% for predicting no change", "least_change_taken_as_resolved": "13%"}, "mean bond length": {"bar": "missed, with an error in a change of 2.7% among films, against a bar of 2% and 22% for predicting no change", "least_change_taken_as_resolved": "4%"}, "mean coordination number": {"bar": "missed, with an error in a change of 13% (15% among films), against a bar of 10% and 69% for predicting no change", "least_change_taken_as_resolved": "17%"}}, "failed": {"Tauc gap, between like materials": "an error in a change of 29%, against a bar of 9% and 24% for predicting no change"}}, "atoms_in_the_cell": {"As": 9, "Ge": 11, "P": 11, "Se": 66}, "density_g_per_cm3": 4.094, "youngs_modulus_gpa": 14.448, "mean_coordination": 2.433, "mean_bond_length_angstrom": 2.363, "formation_energy_ev_per_atom": -0.053, "static_dielectric_constant": 10.669, "refractive_index": 2.687, "tauc_gap_ev": 1.349, "bulk_modulus_gpa": 10.987, "shear_modulus_gpa": 5.64, "electronic_dielectric_constant": 6.885, "hse06_gap_between_levels_at_gamma_ev": 1.404, "failures": [], "structure_from_the_learned_potential": {"cubic_cell_side_angstrom": 14.246, "positions_angstrom": {"As": [[6.457, 1.9, 13.975], [6.781, 2.829, 8.91], [0.032, 2.635, 8.091], [5.468, 1.773, 6.049], [8.988, 10.398, 11.579], [9.972, 3.653, 8.69], [6.928, 12.945, 11.851], [3.066, 0.812, 0.859], [1.867, 3.519, 2.651]], "Ge": [[13.578, 5.901, 2.555], [1.559, 11.915, 1.116], [11.871, 6.143, 8.724], [9.892, 1.409, 13.392], [0.334, 13.801, 12.293], [9.034, 8.711, 3.016], [1.778, 7.061, 4.799], [6.277, 9.555, 9.717], [11.113, 4.598, 0.502], [1.079, 11.501, 10.403], [9.456, 0.642, 10.436]], "P": [[5.091, 11.034, 6.908], [11.788, 12.687, 3.58], [2.842, 10.015, 12.894], [14.233, 0.601, 6.869], [11.887, 9.522, 9.366], [8.404, 5.321, 2.908], [7.885, 6.188, 0.781], [5.469, 12.592, 5.297], [14.209, 10.021, 3.817], [4.922, 5.08, 2.259], [8.22, 12.255, 3.009]], "Se": [[0.985, 9.9, 14.239], [9.483, 11.273, 1.326], [7.947, 8.358, 10.894], [10.297, 11.092, 9.674], [5.807, 5.459, 0.181], [11.448, 4.556, 6.983], [13.289, 13.43, 8.389], [10.825, 1.384, 8.648], [9.289, 5.525, 13.422], [11.899, 2.489, 14.058], [0.189, 5.235, 11.047], [9.769, 13.426, 4.266], [13.663, 3.679, 3.221], [5.343, 0.477, 12.324], [6.993, 14.126, 6.1], [4.597, 2.041, 8.281], [7.703, 8.369, 0.996], [14.202, 1.803, 11.483], [1.6, 3.519, 6.463], [7.287, 3.369, 6.626], [12.442, 11.104, 5.02], [12.172, 8.436, 11.4], [10.651, 13.775, 12.182], [2.483, 5.214, 11.388], [13.077, 0.282, 3.517], [6.712, 3.914, 3.217], [12.183, 7.139, 4.06], [8.509, 6.844, 4.497], [5.926, 6.42, 8.13], [12.427, 1.191, 5.577], [11.712, 12.266, 1.374], [2.204, 1.129, 3.103], [11.042, 4.846, 10.521], [1.591, 1.872, 9.773], [1.858, 3.438, 0.338], [4.964, 7.221, 3.056], [0.601, 11.686, 8.086], [5.241, 1.416, 1.742], [12.858, 6.148, 0.299], [13.994, 7.001, 9.467], [4.127, 6.709, 5.177], [0.618, 5.701, 6.358], [4.096, 8.194, 13.321], [1.992, 9.363, 10.846], [4.546, 7.964, 9.212], [6.601, 5.008, 9.928], [10.703, 9.564, 12.946], [0.16, 13.828, 0.455], [1.459, 11.671, 3.488], [3.523, 13.494, 6.152], [7.164, 10.477, 7.697], [8.725, 2.569, 11.654], [2.45, 13.121, 11.485], [0.972, 9.154, 5.705], [8.33, 0.801, 0.797], [7.686, 13.563, 9.634], [10.639, 8.034, 8.093], [1.462, 6.938, 2.444], [2.78, 6.152, 13.548], [13.306, 11.952, 11.553], [10.201, 4.053, 2.704], [5.252, 11.34, 11.002], [3.769, 12.633, 1.046], [7.838, 10.371, 4.246], [11.328, 8.645, 2.464], [4.237, 12.651, 8.325]]}}, "structure_relaxed_by_dft": {"cubic_cell_side_angstrom": 14.177, "positions_angstrom": {"As": [[6.564, 1.814, 14.132], [6.857, 2.876, 8.881], [0.018, 2.606, 7.881], [5.425, 1.833, 6.094], [8.948, 10.379, 11.522], [9.903, 3.608, 8.585], [6.959, 12.873, 11.883], [3.183, 0.736, 0.963], [1.782, 3.486, 2.656]], "Ge": [[13.355, 5.901, 2.637], [1.501, 11.91, 1.15], [11.822, 6.162, 8.594], [9.979, 1.361, 13.346], [0.463, 13.826, 12.229], [9.001, 9.129, 2.457], [1.741, 7.038, 4.751], [6.294, 9.478, 9.685], [11.015, 4.519, 0.592], [1.2, 11.525, 10.319], [9.468, 0.574, 10.379]], "P": [[5.037, 11.004, 6.943], [11.773, 12.478, 3.479], [2.786, 10.007, 12.895], [14.113, 0.542, 6.689], [11.913, 9.551, 9.4], [8.292, 5.335, 2.902], [7.794, 6.047, 0.743], [5.397, 12.552, 5.344], [14.083, 10.061, 3.95], [4.83, 4.979, 2.146], [7.937, 12.138, 3.015]], "Se": [[0.926, 9.883, 0.027], [8.661, 11.22, 1.097], [8.033, 8.289, 10.781], [10.302, 11.111, 9.632], [5.762, 5.296, 0.077], [11.301, 4.586, 6.864], [13.257, 13.382, 8.313], [10.766, 1.318, 8.538], [9.176, 5.251, 13.364], [11.952, 2.493, 14.026], [0.139, 5.238, 10.985], [9.718, 13.176, 4.143], [13.489, 3.648, 3.239], [5.412, 0.517, 12.401], [6.942, 14.096, 6.115], [4.631, 2.112, 8.35], [7.583, 8.225, 0.689], [14.135, 1.839, 11.364], [1.628, 3.431, 6.287], [7.251, 3.433, 6.568], [12.556, 11.259, 5.242], [12.022, 8.379, 11.405], [10.681, 13.643, 12.118], [2.434, 5.176, 11.28], [12.864, 0.279, 3.372], [6.634, 3.825, 3.109], [11.911, 7.058, 4.132], [8.362, 6.971, 4.23], [5.859, 6.373, 8.126], [12.253, 1.089, 5.493], [12.092, 11.63, 1.561], [2.225, 1.12, 3.185], [10.968, 4.856, 10.378], [1.55, 1.877, 9.609], [1.836, 3.411, 0.354], [4.867, 7.139, 2.877], [0.732, 11.702, 8.002], [5.379, 1.204, 1.965], [12.6, 6.22, 0.389], [13.937, 6.98, 9.374], [4.096, 6.688, 5.04], [0.698, 5.641, 6.35], [4.01, 8.16, 13.29], [2.035, 9.362, 10.822], [4.513, 7.907, 9.258], [6.67, 5.039, 9.927], [10.723, 9.698, 12.912], [0.36, 13.983, 0.426], [1.524, 11.589, 3.518], [3.462, 13.391, 6.257], [7.125, 10.381, 7.648], [8.753, 2.491, 11.624], [2.573, 13.153, 11.39], [0.887, 9.055, 5.783], [8.483, 0.692, 0.868], [7.63, 13.481, 9.635], [10.714, 8.138, 7.992], [1.316, 6.937, 2.424], [2.666, 6.156, 13.435], [13.373, 11.956, 11.5], [10.115, 4.007, 2.756], [5.292, 11.257, 11.025], [3.771, 12.504, 1.086], [7.602, 10.164, 4.105], [11.41, 8.917, 2.723], [4.29, 12.616, 8.44]]}}, "run_times": ["melt and quench on a learned NEP in LAMMPS, and an anneal on PET-MAD-S 1.6, 6 runs (97 to 103 atoms): 774 to 1,744 s each on 4 vCPUs (AMD EPYC, Intel Xeon).", "r²SCAN+rVV10 relaxation in VASP, 6 runs (97 to 103 atoms): 474 to 2,088 s each on 16 vCPUs (AMD EPYC, Intel Xeon).", "r²SCAN response to a field in VASP, 4 runs (97 to 103 atoms): 1,070 to 3,954 s each on 16 vCPUs (AMD EPYC, Intel Xeon).", "r²SCAN+rVV10 force constants in VASP, 4 runs (97 to 103 atoms): 404 to 796 s each on 16 vCPUs (AMD EPYC, Intel Xeon).", "r²SCAN+rVV10 elastic constants in VASP, 5 runs (97 to 103 atoms): 870 to 2,036 s each on 16 vCPUs (AMD EPYC, Intel Xeon).", "HSE06 levels in VASP, 4 runs (97 to 103 atoms): 220 to 453 s each on 16 vCPUs (AMD EPYC, Intel Xeon).", "r²SCAN optical spectrum in VASP, 4 runs (97 to 103 atoms): 586 to 814 s each on 16 vCPUs (AMD EPYC).", "r²SCAN+rVV10 elastic constants in VASP, with no result: 1,076 s on 16 vCPUs (AMD EPYC)."]}